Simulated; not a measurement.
{"formula": "BaAl4O7", "space_group": "Pnma", "property": "Seebeck coefficient against doping and temperature", "of": {"carriers": "electrons"}, "method": {"name": "Boltzmann equation at a constant relaxation time, on HSE06's bands with spin–orbit coupling, as our own script fitted them to its levels and r²SCAN's", "program": "The DFT code and BoltzTraP2 26.3.1", "known_error": "In our only tests with gaps over 1 eV in r²SCAN, on three oxides and TiCoSb, whose gaps reach 2.2 eV, it fell short of all 14 measured coefficients, typically by a third. Our checks add no k-points between the lines that a note describes, so a value can occasionally be off by several times what they show, above all where many bands cross near an edge, as in a supercell."}, "notes": ["Each mass is that of one parabolic band with as many electrons and the same conductivity or Seebeck coefficient.", "The values without an axis are for grains of all orientations side by side.", "While one sign of carrier conducts, the coefficient depends on how the relaxation time changes with energy, and not on its length. The second set of values has scattering in proportion to the density of states, which in doped crystals missed measurements by more, nearly always falling short, and sometimes had the wrong sign.", "The highest power factor is sought among the dopings of 10¹⁷ to 10²¹ per cm³ that give the coefficient the carriers' own sign, and leave the Fermi level within 0.5 eV of the gap.", "Doping only moves the Fermi level in the static crystal's bands, which is crude at 10²¹ per cm³. Phonon drag and polarons are left out, and whether the crystal can be so doped or so heated isn't calculated.", "The remaining notes are on the crystal's structure and ground state.", "The gap in r²SCAN is typically 20 to 30% too narrow, by our tests."], "caution": "The crystal's structure or ground state is in some doubt; see the notes after the results.", "structure": {"cell": {"a": 10.264, "b": 12.891, "c": 4.898}, "sites": [["Ba", "4c", 0.1664, 0.25, 0.2266], ["Al", "8d", 0.0922, 0.6319, 0.2937], ["Al", "8d", 0.1569, 0.0016, 0.7997], ["O", "4c", 0.3384, 0.25, 0.7082], ["O", "8d", 0.0693, 0.1162, 0.8024], ["O", "8d", 0.1097, 0.6134, 0.6454], ["O", "8d", 0.1899, 0.5312, 0.1453]], "relaxed_in": "r²SCAN", "starting_structure": "a calculated one from the Materials Project"}, "values": {"net_doping_per_cm3": [1e+18, 1e+19, 1e+20, 1e+21], "seebeck_coefficient_microvolt_per_K": {"300 K": [-380, -191, -55, null], "600 K": [-469, -274, -107, null], "900 K": [-523, -327, -149, null]}, "seebeck_coefficient_with_scattering_by_density_of_states_microvolt_per_K": {"300 K": [-336, -153, -32, null], "600 K": [-422, -229, -70, null], "900 K": [-473, -278, -105, null]}, "seebeck_coefficient_by_axis_microvolt_per_K": {"a": {"300 K": [-380, -191, -53, null], "600 K": [-466, -272, -106, null], "900 K": [-521, -325, -148, null]}, "b": {"300 K": [-379, -190, -56, null], "600 K": [-470, -276, null, null], "900 K": [-525, -329, -151, null]}, "c": {"300 K": [-382, -193, -56, null], "600 K": [-470, -276, -106, null], "900 K": [-523, -327, -147, null]}}, "conductivity_over_relaxation_time_1e18_per_ohm_m_s": {"300 K": [0.067, 0.67, 6.4, null], "600 K": [0.066, 0.66, 6.2, null], "900 K": [0.064, 0.64, 6.1, null]}, "conductivity_over_relaxation_time_by_axis_1e18_per_ohm_m_s": {"a": {"300 K": [0.069, 0.69, 6.3, null], "600 K": [0.067, 0.66, 6.2, null], "900 K": [0.064, 0.64, 6.1, null]}, "b": {"300 K": [0.07, 0.69, 6.8, null], "600 K": [0.068, 0.68, 6.6, null], "900 K": [0.067, 0.67, 6.5, null]}, "c": {"300 K": [0.063, 0.63, 6.1, null], "600 K": [0.062, 0.62, 6.0, null], "900 K": [0.06, 0.6, 5.8, null]}}, "fermi_level_above_the_conduction_band_bottom_eV": {"300 K": [-0.05, 0.02, 0.18, null], "600 K": [-0.15, -0.02, 0.17, null], "900 K": [-0.28, -0.09, 0.15, null]}, "conductivity_mass_in_electron_masses": {"300 K": [0.42, 0.42, 0.44, null], "600 K": [0.43, 0.43, 0.45, null], "900 K": [0.44, 0.44, 0.46, null]}, "seebeck_mass_in_electron_masses": {"300 K": [0.41, 0.41, 0.4, null], "600 K": [0.41, 0.41, 0.42, null], "900 K": [0.42, 0.42, 0.43, null]}, "highest_power_factor_over_relaxation_time_1e10_W_per_m_K2_s": {"300 K": 2.7, "600 K": null, "900 K": 14}, "doping_at_that_power_factor_per_cm3": {"300 K": 2e+19, "600 K": null, "900 K": 2e+20}, "seebeck_coefficient_at_that_power_factor_microvolt_per_K": {"300 K": -132, "600 K": null, "900 K": -118}, "gap_of_these_bands_eV": 6.03}, "ground_state": {"method": "r²SCAN", "program": "dft", "energy_above_hull_meV_per_atom": 40, "magnetic_order": "none"}, "notes_on_the_results": {"notes": ["The bands are r²SCAN's, corrected by a fit to HSE06's own levels at 34 k-points. Near the edges the fit misses a point that is left out of it by about 1 meV, on average.", "The bands have a gap of 6.03 eV, against a gap of 5.06 eV in r²SCAN with spin–orbit coupling.", "The sums count the calculated bands' states within 1.2 eV of the band edges, with BoltzTraP2's limit on the Fermi function's argument (fd._FD_XMAX) set to 60. For the second set, our script finds the mean squared velocity at each energy in bins of 0.005 meV, on up to eight randomly shifted k-meshes.", "BoltzTraP2 interpolated the bands from 147 k-points that symmetry leaves distinct, and misses further points near the edges by about 3 meV. The crystal's lattice planes lie up to 12.9 Å apart, so each k-point near a band edge was put on a line of 12 across the zone, at right angles to those planes. As a check, the sums were repeated with lines of half as many, and with a Fourier series that is smoother from one line to the next, each time with other random shifts. That changes the given tables of Seebeck coefficients and conductivities by 5% or less, with a coefficient's size taken as at least 86 μV/K and at most 500. Any that it changes by over 5%, or doesn't give, is null, as is an axis's coefficient wherever its conductivity is. So is any mass or power factor that rests on one, or itself changes by over 10%, or whose best doping isn't settled.", "A Seebeck coefficient is also null where the Fermi level would lie over 0.5 eV beyond the gap, which wasn't calculated.", "The remaining notes are on the crystal's structure and ground state.", "The crystal's relaxation began in space group Pmc2_1 with 48 atoms in the primitive cell, and ended within 0.03 Å of the higher symmetry of space group Pnma.", "Another structure of this formula, one built by analogy with a form of SrAl₄O₇, in space group C2/c, lies 24 meV per atom below the crystal."]}, "run_times": {"this_property": ["r²SCAN+SOC single point with band energies, 8 runs (48 atoms, 16 k-points): from 51 s (bands at 5 k-points) to 7.1 min (bands at 46 k-points) on 16 vCPUs, summing to 20 min.", "Gaussian-process model of a hybrid's correction to the bands, 3 runs: 1 to 2 s each on 4 vCPUs (Intel Xeon), summing to 5 s.", "HSE06+SOC single point with band energies, 5 runs (48 atoms, 6 k-points, bands at 6 k-points, light settings): 5.5 to 6.3 min each on 32 vCPUs (AMD EPYC), summing to 29 min.", "BoltzTraP2, band interpolation and Boltzmann transport, 3 runs (48 atoms, 34 bands): from 35 s (93 irreducible k-points) to 43 s (147 irreducible k-points) on 4 vCPUs (Intel Xeon), summing to 1.9 min.", "Together these used 21 vCPU-hours."]}}